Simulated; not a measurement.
{"step": "NiCp2* + H* → Ni(Cp)* + CpH*", "abbreviations": {"CpH": "cyclopentadiene, C5H6", "Cp": "cyclopentadienyl, C5H5"}, "face": "Ni(111)", "about": "Part of a network of reactions for the thermal atomic layer deposition of Ni on itself. The slab was cut from the crystal at rev-vdW-DF2's lattice (a = 3.497 Å), and is 6.1 Å thick, with its lowest 50% of atoms held. It's a magnet in rev-vdW-DF2, with up to 0.7 μB on an atom, and the learned potentials that proposed its structures take no spin. In rev-vdW-DF2's tests of this slab with Cl, CO and an adatom, a finer k-mesh than the energies' moved an energy of adsorption by up to 0.01 eV (0.8%), a wider cell (where the site was the same) by 0.007 eV (0.4%), and more held layers by 0.01 eV (0.6%), where the percentages are of those energies' mean size. r²SCAN+rVV10 makes the clean slab a stronger magnet than rev-vdW-DF2 does (0.81 μB an atom against 0.65), and can stand apart on it: counted from CH₄ and H₂, it puts a C atom 0.48 eV higher, against at most 0.13 on the pure metals without spin.", "method": "Plane-wave PAW DFT in our DFT code. rev-vdW-DF2 made the structures and vibrations, from starts that learned potentials proposed, and r²SCAN+rVV10, optB88-vdW and RPBE are single points on those structures. optB88-vdW is close kin to rev-vdW-DF2, so their agreement shows little, and RPBE has no dispersion, so it binds large fragments too weakly. A star marks what is adsorbed. Each fragment is alone in its cell on a clean face, where a film that grows is crowded and rough. Energies are electronic, with no zero-point energy unless they say so. The slab is Ni100, with its lowest 50 atoms held, in a cell of 1.32 nm² by 25 Å, with a dipole correction. Its k-mesh is 2×2 shifted for structures and 2×2 shifted for energies, which are extrapolated from a Gaussian smearing of 0.2 eV. Each energy had a search for lower electronic states. rev-vdW-DF2's also tested for a magnet, and the other methods have spin only where it found one. Wavenumbers are with the slab held still, so by the reduced mass the stretch of a bond to one of its atoms is too low, by up to about half where that atom is much the lighter. Reactants and products are each at their lowest found, and apart, from runs that aren't among those timed here. For a metal complex that any cycle doses, a whole silane, H2, O2, O3 and N2O, that is only among the forms in which it lands from the gas. Atoms count as bonded within 1.22 times the sum of their covalent radii plus 0.1 Å, and hollows of different stacking aren't told apart.", "search": "The learned potential PET-MAD began 64 scans, and refined the lowest. Another learned potential climbed from 32 copies of the lowest tops. DFT tried 4 of the lowest paths, and a lower one may exist. Moves between sites and conformers are taken to be faster than the step. One calculator jumped between all these structures, which is the likely cause of any warning on its trajectory's energy.", "known_errors": ["Against 15 barriers of small molecules on Ru, Rh, Ir and NiAl, derived from measurements (three are those of functionals that match molecular beams, one of them RPBE), the mean absolute error was 0.41 eV (46% of the mean size) in rev-vdW-DF2, 0.50 (55%) in r²SCAN+rVV10, 0.35 (39%) in optB88-vdW and 0.16 (18%) in RPBE. On average rev-vdW-DF2 put the 7 from the gas 0.56 eV (77%) too low, the 5 splittings on the surface 0.29 eV (31%) too low and the 3 recombinations 0.28 eV (22%) too high. In rev-vdW-DF2, 29 differences between them of over 0.2 eV (0.87 on average) were 58% off, and 86% had the right sign. So rev-vdW-DF2 missed our pass mark (0.2 eV and 25%, with differences under 50% off and 85% right in sign). RPBE met it. Trends between faces are barely tested. No measured case had a halogen, a precursor or a large ligand, or was on Mo or a silicide.", "In all 26 whole reactions that were checked against tabulated enthalpies (of metal halides, carbonyls and RuO₄), all four methods put the way from the gaseous precursor to the film too far uphill, by a mean 1.6 to 1.9 eV a molecule (47% to 57% of the mean size). Their spread doesn't show this error, and how it's shared among the steps is unknown.", "A random 162 steps were searched again on PET-MAD alone, about three times as hard and from another seed. In rev-vdW-DF2 its top was over 0.1 eV lower (about 14% of a typical barrier) in 24, and that much higher in 11. Only 10 of the lower ones were converged saddles that lead to the products, and those were at most 0.5 eV lower.", "As a test of the program alone, VASP made r²SCAN+rVV10 single points on the same structures for 1099 steps of smaller fragments without spin. Its barriers differed from our DFT code's by a mean 0.004 eV (0.6% of their mean size), and by at most 0.03."], "outcome": "On the lowest proposed path DFT couldn't converge this step's saddle, so the barrier is only an estimate, which may be too high or too low. The top is no stationary point: DFT relaxed it with its reacting coordinates held where PET-MAD's path was highest, and with springs on any other bond within the adsorbate that was about to part. Its distances from the slab were held too, as a first relaxation slid away from that point or was otherwise unsound. ", "reaction_energy_eV": {"rev-vdW-DF2": -1.16, "r²SCAN+rVV10": -1.06, "optB88-vdW": -1.27, "RPBE": -1.0, "range": "0.27 eV, 24% of their mean size (0.21 eV without RPBE)", "signs": "agree"}, "in_rev-vdW-DF2": {"apart": {"NiCp2*": "C to 1 Ni (×5)", "H*": "H to 3 Ni", "Ni(Cp)*": "Ni to 3 Ni", "CpH*": "C to 1 Ni (×4)"}, "at_the_top": {"bonds_to_the_slab_Å": {"C2–Ni(s)": [1.94], "C4–Ni(s)": [2.13], "C6–Ni(s)": [2.03], "C8–Ni(s)": [1.97], "C10–Ni(s)": [2.0], "H22–Ni(s)": [1.68, 1.7, 1.72]}, "own_bonds_Å": {"C2–C4": 1.46, "C4–C6": 1.43, "Ni1–C8": 2.1, "C6–C8": 1.47, "Ni1–C10": 2.01, "C2–C10": 1.48, "C8–C10": 1.51, "Ni1–H11": 1.8, "C10–H11": 1.16, "Ni1–C12": 2.12, "Ni1–C14": 2.11, "C12–C14": 1.43, "Ni1–C16": 2.1, "C14–C16": 1.44, "Ni1–C18": 2.11, "C16–C18": 1.43, "Ni1–C20": 2.11, "C12–C20": 1.44, "C18–C20": 1.43}, "bader_charge_e": -0.43, "bader_charges_e": {"Ni1": 0.57, "C2": -0.09, "C4": -0.11, "C6": -0.1, "C8": -0.25, "C10": -0.28, "C12": -0.1, "C14": -0.1, "C16": -0.12, "C18": -0.1, "C20": -0.11}, "work_function_eV": {"clean": 5.34, "with_it": 4.32}, "d_band_centre_of_the_bonded_atoms_when_clean_eV": -1.46, "moment_of_the_cell_μB": {"clean": 64.57, "with_it": 62.98}, "largest_move_of_a_slab_atom_Å": 0.2, "wavenumbers_cm-1": "26i 25 36 62 69 74 94 145 158 262 277 284 344 369 434 501 561 568 593 631 683 723 750 763 768 775 780 789 794 804 812 823 865 865 871 910 939 957 982 987 995 1028 1031 1034 1105 1151 1168 1180 1243 1244 1299 1310 1312 1332 1400 1409 2393 2829 3046 3085 3103 3130 3131 3143 3145 3154"}}, "notes": ["NiCp2* is taken as it lands from the gas, with no full bond from its Ni to the slab. A form with one may be much lower, and may be the one in which it lands on another face.", "Whatever has over nine atoms other than H is in a wider cell than the rest. Each energy is taken against its own cell's clean slab."], "doubts": ["Some of these results are doubtful; see the notes after them."], "notes_on_the_results": {"doubts": ["The top changes the cell's moment by -1.6 μB in rev-vdW-DF2, but by +0.4 in r²SCAN+rVV10, so their magnetic states may differ."]}, "run_times": ["a search for a fragment's poses with the learned potential PET-MAD (121 atoms): 1,142 s on 16 vCPUs (Intel Xeon).", "a search for a step's saddles with the learned potential PET-MAD (122 atoms): 10,329 s on 16 vCPUs (Intel Xeon).", "rev-vdW-DF2 search for a saddle and its ends in our DFT code, with the learned potential PET-MAD choosing the steps (122 atoms): 37,866 s on 16 vCPUs (Intel Xeon).", "rev-vdW-DF2 relaxation of a slab in our DFT code (100 atoms): 535 s on 16 vCPUs (Intel Xeon).", "rev-vdW-DF2 single point on a slab in our DFT code, with a search for lower electronic states, 3 runs (100 to 122 atoms): 339 to 577 s each on 16 vCPUs (AMD EPYC, Intel Xeon).", "r²SCAN+rVV10 single point on a slab in our DFT code, with a search for lower electronic states, 2 runs (100 to 122 atoms): 659 to 732 s each on 16 vCPUs (AMD EPYC, Intel Xeon).", "optB88-vdW single point on a slab in our DFT code, with a search for lower electronic states, 2 runs (100 to 122 atoms): 526 to 865 s each on 16 vCPUs (Intel Xeon).", "RPBE single point on a slab in our DFT code, with a search for lower electronic states, 2 runs (100 to 122 atoms): 389 to 494 s each on 16 vCPUs (Intel Xeon).", "searches for saddles and their ends with a learned potential, and not DFT (122 atoms): 22 s on one shared H100.", "rev-vdW-DF2 relaxation of a held top in our DFT code, with the learned potential PET-MAD choosing the steps (122 atoms): 322 s on 16 vCPUs (Intel Xeon).", "rev-vdW-DF2 force constants of an adsorbate by finite differences in our DFT code, 4 runs (122 atoms): 1,724 to 2,791 s each on 16 vCPUs (AMD EPYC, Intel Xeon)."]}